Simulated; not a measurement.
{"formula": "Cr5Ge3", "space_group": "I4/mcm", "property": "relaxed structure and ground state", "method": {"name": "r²SCAN", "program": "dft", "in_general": "The crystal is relaxed with density functional theory in a plane-wave PAW code, using r²SCAN, a meta-GGA functional, with spin. DFT starts from a learned potential's guess (PET-MAD or PET-OMat) where that lies near the starting structure, and from the starting structure too where the guess goes far. A few collinear magnetic orders are tried wherever a moment survives, and the relaxation keeps the starting symmetry unless such an order lowers it. All this is at 0 K, for perfectly ordered crystals, without zero-point energy, spin–orbit coupling, a Hubbard U or long-range dispersion forces.", "caveats": ["In our tests r²SCAN made most magnetic metals' net moments too large, a few by over half. A weak moment can be several times too large, and even a large one may not be real.", "r²SCAN puts the magnetic metals Cr, Fe and Co too low in energy beside many of their compounds, so one that has been made can seem unstable, most of all where that element is among its competing phases. In our tests, the formation energies of CoSb, Co₂P, Zr₂Co, HfCo₂, FeGe, FeSi and Cr₃Si lay about 0.1 to 0.2 eV per atom above measured ones, but those of Pt's alloys with Cr or Fe (CrPt₃, FePt, FePt₃ and Fe₃Pt) lay about as far below."]}, "notes": ["r²SCAN puts the magnetic metals Cr, Fe and Co too low in energy beside many of their compounds, so one that has been made can seem unstable, most of all where that element is among its competing phases. In our tests, the formation energies of CoSb, Co₂P, Zr₂Co, HfCo₂, FeGe, FeSi and Cr₃Si lay about 0.1 to 0.2 eV per atom above measured ones, but those of Pt's alloys with Cr or Fe (CrPt₃, FePt, FePt₃ and Fe₃Pt) lay about as far below.", "In our tests r²SCAN made most magnetic metals' net moments too large, a few by over half. A weak moment can be several times too large, and even a large one may not be real."], "caution": "Some of these results are doubtful; see the notes after them.", "values": {"volume_Å3_per_atom": 14.71, "density_g_per_cm3": 6.74, "formation_energy_eV_per_atom": -0.012, "cohesive_energy_eV_per_atom": 3.65, "band_gap_eV": 0.0, "magnetic_order": "antiferromagnetic", "net_spin_moment_μB_per_formula_unit": 0.0, "largest_atomic_spin_moment_μB": 3.04}, "structure": {"cell": {"a": 9.737, "c": 4.964}, "sites": [["Cr", "4b", 0, 0.5, 0.25], ["Cr", "16k", 0.0761, 0.2319, 0], ["Ge", "4a", 0, 0, 0.25], ["Ge", "8h", 0.1668, 0.6668, 0]], "relaxed_in": "r²SCAN", "starting_structure": "a calculated one from the Materials Project", "before_relaxation": {"space_group": "I4/mcm", "cell": {"a": 9.321, "c": 4.717}, "sites": [["Cr", "4b", 0, 0.5, 0.25], ["Cr", "16k", 0.0782, 0.2351, 0], ["Ge", "4a", 0, 0, 0.25], ["Ge", "8h", 0.1666, 0.6666, 0]]}}, "notes_on_the_results": {"notes": ["Relaxed Cr₅Ge₃: space group I4/mcm, 16 atoms in the primitive cell, 14.71 Å³ per atom, 6.74 g/cm³", "Neighbours: Cr1 has 10 Cr (2 at 2.48 and 8 at 2.98 Å) and 4 Ge at 2.61 Å. Cr2 has 6 Ge at 2.56 to 2.81 Å and 5 Cr (1 at 2.64, 2 at 2.89 and 2 at 2.98 Å). Ge1 has 2 Ge at 2.48 Å and 8 Cr at 2.68 Å. Ge2 has 10 Cr at 2.56 to 2.81 Å.", "Formation energy: −0.012 eV per atom, from antiferromagnetic bcc Cr (space group Im-3m) and Ge (space group Fd-3m).", "Magnetism: antiferromagnetic, with no net moment. Spins are opposed in all of the Cr1–Cr1 pairs at 2.48 Å and in all of the Cr2–Cr2 pairs at 2.64 Å. The moments within atomic spheres, whose radii are about 0.4 of each atom's shortest bond and so grow with it, are Cr1 ±2.93, Cr2 ±3.04 μB.", "This is the lowest state found from 83 collinear starts. On one structure close to the final one, rougher runs with fewer k-points give the states these energies in meV per Cr, by the share of pairs that are opposed: this order (all of Cr1–Cr1 at 2.48 Å, all of Cr2–Cr2 at 2.64 Å, all at 2.89 Å, half of Cr1–Cr2 at 2.98 Å and all of Cr2–Cr2 at 3.28 Å), −157; all of Cr1–Cr1 at 2.48 Å, all of Cr2–Cr2 at 2.64 Å, none at 2.89 Å, half of Cr1–Cr2 at 2.98 Å and all of Cr2–Cr2 at 3.28 Å, −57; half of Cr1–Cr1 at 2.48 Å, half of Cr2–Cr2 at 2.64 Å, half at 2.89 Å, half of Cr1–Cr2 at 2.98 Å and half of Cr2–Cr2 at 3.28 Å, −36; none of Cr1–Cr1 at 2.48 Å, none of Cr2–Cr2 at 2.64 Å, none at 2.89 Å, all of Cr1–Cr2 at 2.98 Å and none of Cr2–Cr2 at 3.28 Å, 0. With each relaxed and with the full k-points, this state lies 95 meV per Cr below the state that parallel spins led to. Some spins of a parallel start turned over by themselves, so there is no relaxed parallel state to compare with. The list leaves out further states, from −15.2 up.", "This order shifts atoms by up to 0.08 Å, which is averaged out in the structure above.", "Band gap (r²SCAN): none, so it is a metal. The density of states at the Fermi level, averaged over about 0.1 eV, is 0.62 per eV per atom."]}, "run_times": {"this_calculation": ["r²SCAN single point (16 atoms, 45 k-points, spin-polarised): 3.7 min on 4 vCPUs (Intel Xeon).", "r²SCAN single point, 3 runs (spin-polarised, light settings): from 3.0 min (16 atoms, 160 k-points) to 15 min (32 atoms, 80 k-points) on 16 vCPUs, summing to 22 min.", "r²SCAN relaxation, 11 runs (spin-polarised): from 13 s (16 atoms, 160 k-points, 2 steps) to 3.1 min (32 atoms, 75 k-points, 9 steps) on 16 vCPUs (AMD EPYC), summing to 13 min.", "r²SCAN single point, 9 runs (16 atoms, spin-polarised, light settings): from 18 s to 71 s (both of those: 160 k-points) on 4 vCPUs, summing to 5.2 min.", "r²SCAN single point, 77 runs (spin-polarised): from 8 s (16 atoms, 160 k-points, light settings) to 1.7 min (32 atoms, 216 k-points) on 16 vCPUs (AMD EPYC), summing to 33 min.", "r²SCAN single point, with its SCF unconverged, 2 runs (16 atoms, spin-polarised, light settings): 2.4 min (160 k-points) and 4.3 min (192 k-points) on 4 vCPUs (AMD EPYC).", "r²SCAN single point with band energies (16 atoms, 360 k-points, bands at 166 k-points, spin-polarised): 88 s on 16 vCPUs (AMD EPYC).", "Together these used 20 vCPU-hours."]}}